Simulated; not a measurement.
{"formula": "Co2Al5", "space_group": "P6_3/mmc", "property": "relaxed structure and ground state", "method": {"name": "AM05", "program": "VASP 6.6.1", "in_general": "The crystal is relaxed with density functional theory in VASP, a plane-wave PAW code, using AM05, a GGA functional, with spin. DFT starts from a learned potential's guess (PET-MAD or PET-OMat) where that lies near the starting structure, and from the starting structure too where the guess goes far. A few collinear magnetic orders are tried wherever a moment survives, and the relaxation keeps the starting symmetry unless such an order lowers it. All this is at 0 K, for perfectly ordered crystals, without zero-point energy, spin–orbit coupling, a Hubbard U or long-range dispersion forces. VASP gives the energies, forces and stresses, and our own optimiser moves the atoms and the cell, with the stress corrected for the finite cutoff."}, "values": {"volume_Å3_per_atom": 13.44, "density_g_per_cm3": 4.46, "formation_energy_eV_per_atom": -0.459, "band_gap_eV": 0.0, "magnetic_order": "none"}, "structure": {"cell": {"a": 7.602, "c": 7.519}, "sites": [["Co", "2c", "1/3", "2/3", 0.25], ["Co", "6h", 0.8738, 0.7476, 0.25], ["Al", "2a", 0, 0, 0], ["Al", "6h", 0.5329, 0.0658, 0.25], ["Al", "12k", 0.1945, 0.389, 0.0602]], "relaxed_in": "AM05", "starting_structure": "a measured one from the Crystallography Open Database", "before_relaxation": {"space_group": "P6_3/mmc", "cell": {"a": 7.656, "c": 7.539}, "sites": [["Co", "2c", "1/3", "2/3", 0.25], ["Co", "6h", 0.872, 0.744, 0.25], ["Al", "2a", 0, 0, 0], ["Al", "6h", 0.533, 0.066, 0.25], ["Al", "12k", 0.196, 0.392, 0.061]]}}, "measured": ["Measured at an unlisted temperature: a = 7.656 Å and c = 7.539 Å (Bradley and Cheng, Zeitschrift für Kristallographie, 1938; COD 1010445). Cells that old were often given in kX units, and so may be 0.2% too short. The relaxed volume is 1.7% smaller. In the measured cell, the relaxed fractional coordinates put every atom within 0.03 Å of its measured place."], "notes_on_the_results": {"notes": ["Relaxed Co₂Al₅: space group P6_3/mmc, 28 atoms in the primitive cell, 13.44 Å³ per atom, 4.46 g/cm³", "Neighbours: Co1 has 9 Al (6 at 2.32 and 3 at 2.63 Å). Co2 has 10 Al at 2.40 to 2.66 Å and 2 Co at 2.88 Å [icosahedron]. Al1 has 6 Co at 2.51 Å and 6 Al at 2.60 Å [icosahedron]. Al2 has 3 Co (2 at 2.40 and 1 at 2.63 Å) and 10 Al (4 at 2.74, 4 at 2.94 and 2 at 3.05 Å). Al3 has 4 Co (1 at 2.32, 1 at 2.50 and 2 at 2.66 Å) and 8 Al at 2.60 to 2.94 Å.", "Formation energy: −0.459 eV per atom, from ferromagnetic hcp Co (space group P6_3/mmc) and fcc Al (space group Fm-3m).", "Magnetism: no moments. No lower state came from starting with parallel or opposed spins.", "Band gap (AM05): none, so it is a metal. The density of states at the Fermi level, averaged over about 0.1 eV, is 0.13 per eV per atom."]}, "run_times": {"this_calculation": ["The learned potential PET-OMat, first guess at the structure, which DFT may not use (28 atoms): 12 s on 4 vCPUs (AMD EPYC).", "VASP, AM05 single point, 9 runs: from 78 s (28 atoms, 150 k-points, light settings) to 11 min (56 atoms, 75 k-points, spin-polarised, light settings) on 32 vCPUs, summing to 32 min.", "The learned potential PET-OMat, finite-difference Hessian to precondition DFT's relaxation, 2 runs (28 atoms): 8 to 9 s each on 4 vCPUs (Intel Xeon).", "VASP, AM05 relaxation, 2 runs (28 atoms, 5 steps): 6.5 min (4×4×4 k-mesh) and 21 min (162 k-points) on 32 vCPUs.", "VASP, AM05 single point with band energies (28 atoms, 150 k-points, bands at 56 k-points): 14 min on 32 vCPUs (Intel Xeon).", "Together these used 39 vCPU-hours."]}}